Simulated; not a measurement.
{"film": "amorphous In–Ga–Zn oxide (In:Ga:Zn = 3:1:2)", "defect": "an oxygen vacancy", "method": "Plane-wave PAW DFT in VASP 6.6.1, with the potentials In_d, Ga_d_GW, Zn, O and H, at 450 eV, in a periodic amorphous cell of about 72 metal atoms, made self-consistent at the one k-point (¼, ¼, ¼). Each run begins with a rough one in PBEsol, which in a charged cell gives a BRMIX warning, as it starts from neutral atoms. Every run is a single point at a structure that r²SCAN relaxed in our DFT code, in a cell that a learned potential had quenched. A defect's structure is a minimum from a search about one site. It needn't be the lowest there, nor its charge the stable one. The cell has one defect for about 100 O, and a uniform background cancels any charge. Its O are matched to the perfect film's by the least movement, which also names any vacant site, and a distance from the defect is from the nearest of that site and its H. The O K edge is the absorption of X-rays by one O's 1s electron, in the dipole approximation, as the mean of three polarisations. The cell is made self-consistent, without spin, with a whole 1s electron or half of one taken from that O and from the cell, in the meta-GGA r²SCAN or LAK. With that density held, the empty levels are found at four special k-points. A line's energy is its level, plus the cost in total energy of the whole hole in the same functional, plus one constant for each method, which puts crystalline ZnO's highest peak at 537.6 eV, the median of seven published spectra, which span 1.1 eV. Lines are Gaussians, 1 eV wide at half height, and there are no vibrations or excitations of a second electron. Everything is for 528 to 548 eV. The edge is where the cross-section first reaches 0.25 Mb, the mean energy is weighted by it, and a peak is a maximum that stands out by 3% of the highest. An initial-state shift is the depth of r²SCAN's 1s level with no hole, less the mean in the perfect cell. For that, the levels of the half of the atoms that lie furthest from the defect are aligned with the perfect cell's. The O is the hydroxyl's, or at a vacancy the one within 4 Å whose level the vacancy changes most, up or down. It's compared with the O at the same site of the perfect film. A film's spectrum would be the mean over all its O. The initial-state shifts aren't corrected for the charged defect's periodic images or background. In, Ga and Zn count as bonded to O within 2.65, 2.35 and 2.5 Å, and to H within 2.45, 2.2 and 2.25, and H to O within 1.3.", "film's_making": "The film is modelled by 7 cubic, periodic and stoichiometric cells of 168 atoms, with no surface and no hydrogen of their own. A learned potential cooled each from a melt, at 10 K/ps from 1,900 to 700 K, at no pressure. 1 more of this film's cells was dropped for beginning to crystallise. r²SCAN relaxed the cells to zero pressure, though a cube keeps a shear stress of about 1 GPa, and aged them: it put a vacancy (neutral, and +2) or a proton at each O, or a hydride beside each metal atom, relaxed, undid that and relaxed again, and kept any form that was over 0.04 eV lower with no O–O or metal–metal bond. A wider search can still find lower ones. A sputtered or ALD film isn't made so, and its structure may differ.", "known_errors": "At three sites in r²SCAN with a whole hole, a 3×3×3 mesh in place of the four k-points changed the cross-section by 1% on average, and moved the edge and peaks by at most 0.1 eV, though a faint peak can come or go. No larger cell was tried, and no second code has repeated a spectrum.", "lab_check": "Six measured peaks of crystalline β-Ga₂O₃, In₂O₃ and Mg(OH)₂ were compared with our nearest ones. On the scale that we had fixed beforehand, from the highest peaks of ZnO and MgO, r²SCAN's with a whole hole were 1.0 eV off on average, or 30% of the peaks' spacing, which misses our bar of 15%. That matched different peaks of MgO, so after seeing the spectra we set the scale here on ZnO alone. On it the miss is 0.5 eV (15%) with a whole hole in either functional, which is no fresh test. Half a hole does as well on the oxides, but gives no separate first peak in the hydroxide. The heights weren't checked, and we found no measured spectrum of a film like these or of a defect.", "series": "O K edges: oxygen vacancies in amorphous In–Ga–Zn oxide (In:Ga:Zn = 3:1:2)", "cell": {"name": "cell 7, site 112", "atoms_with_no_defect": "In36 Ga12 Zn24 O96", "side_Å": 12.89, "film's_density_g/cm³": 6.19}, "charge": "+2", "metals_about_the_vacant_site_in_the_perfect_film": "InGa2Zn", "atoms_within_4_Å_of_the_defect_or_described_below,_by_their_numbers_in_this_cell,_xyz_in_Å": "the vacant site: 0.00 0.00 0.00; O 130: -0.49 1.57 0.17; Zn 54: -0.77 0.86 -1.88; Ga 44: -0.96 -2.00 -0.51; Ga 37: -0.77 1.14 1.93; In 19: 1.55 1.91 -0.25; O 144: -1.61 -1.66 1.18; O 101: -1.53 -0.97 -1.94; O 136: 1.05 1.24 -2.31; O 135: 0.69 -2.76 -0.29; O 90: 0.15 -0.08 2.88; O 145: -2.59 0.82 1.81; Zn 71: 2.10 -2.46 1.01; O 84: 2.11 1.93 1.88; O 137: -2.41 1.77 -1.79; Zn 61: 2.06 0.14 2.95; In 22: -2.59 2.56 0.16; Ga 42: -3.36 -0.97 1.12; O 94: 3.25 -0.84 1.55; O 110: 3.53 1.28 -0.64; In 16: -0.70 -2.23 3.08; O 152: 1.35 -2.45 2.78", "O": "atom 130", "is": "the most changed O within 4 Å", "neighbours_(and_how_many_O_each_metal_has)": "Ga at 1.83 Å (4 O), In at 2.11 Å (5 O), Zn at 2.18 Å (4 O), In at 2.33 Å (6 O)", "from_the_defect_Å": 1.65, "in_the_perfect_film": "Ga at 1.89 Å (5 O), In at 2.14 Å (6 O), In at 2.21 Å (6 O), In at 2.37 Å (5 O)", "moved_from_there_Å": 0.97, "initial-state_shift_in_r²SCAN_eV": 0.65, "of_which_the_change_from_the_perfect_film_eV": 0.92, "absorption_in_the_perfect_film": {"cross-section_in_Mb_at_every_0.5_eV_from_528_eV": {"r²SCAN, whole hole": "0.00 0.00 0.00 0.00 0.00 0.02 0.05 0.14 0.31 0.59 0.86 1.00 1.01 0.83 0.58 0.56 0.60 0.57 0.58 0.70 0.79 0.84 0.84 0.76 0.71 0.63 0.57 0.52 0.46 0.43 0.42 0.39 0.36 0.34 0.31 0.29 0.30 0.32 0.35 0.35 0.34", "r²SCAN, half a hole": "0.00 0.00 0.00 0.00 0.02 0.05 0.10 0.19 0.35 0.55 0.76 0.95 1.03 0.90 0.74 0.71 0.69 0.59 0.62 0.78 0.91 1.00 1.02 0.98 0.90 0.81 0.71 0.63 0.58 0.56 0.53 0.48 0.45 0.40 0.37 0.37 0.37 0.39 0.40 0.39 0.39", "LAK, whole hole": "0.00 0.00 0.00 0.00 0.00 0.02 0.06 0.14 0.30 0.57 0.82 0.96 0.97 0.81 0.60 0.58 0.58 0.53 0.56 0.69 0.75 0.79 0.81 0.73 0.68 0.61 0.55 0.51 0.46 0.41 0.41 0.39 0.35 0.32 0.30 0.29 0.30 0.32 0.34 0.34 0.34"}, "peaks_in_eV_(and_Mb)": {"r²SCAN, whole hole": "533.8 (1.02), 536.0 (0.60), 538.8 (0.85)", "r²SCAN, half a hole": "533.9 (1.04), 538.8 (1.02)", "LAK, whole hole": "533.8 (0.98), 538.8 (0.81)"}, "edge_eV": {"r²SCAN, whole hole": 531.86, "r²SCAN, half a hole": 531.72, "LAK, whole hole": 531.87}, "mean_energy_eV": {"r²SCAN, whole hole": 538.57, "r²SCAN, half a hole": 538.81, "LAK, whole hole": 538.59}}, "absorption_with_the_defect": {"cross-section_in_Mb_at_every_0.5_eV_from_528_eV": {"r²SCAN, whole hole": "0.00 0.00 0.00 0.00 0.00 0.00 0.02 0.08 0.18 0.40 0.76 0.97 1.00 1.03 1.02 0.88 0.78 0.89 0.99 0.88 0.66 0.55 0.50 0.49 0.45 0.42 0.42 0.41 0.39 0.38 0.40 0.42 0.42 0.36 0.29 0.28 0.32 0.34 0.33 0.33 0.36", "r²SCAN, half a hole": "0.00 0.00 0.00 0.00 0.00 0.02 0.05 0.11 0.22 0.41 0.66 0.87 0.98 1.04 1.06 0.92 0.86 1.06 1.28 1.14 0.88 0.73 0.71 0.68 0.62 0.56 0.53 0.50 0.48 0.49 0.51 0.53 0.48 0.38 0.34 0.37 0.38 0.37 0.37 0.38 0.41", "LAK, whole hole": "0.00 0.00 0.00 0.00 0.00 0.01 0.04 0.09 0.21 0.44 0.79 0.95 0.96 0.99 0.96 0.85 0.81 0.89 0.93 0.82 0.62 0.52 0.48 0.47 0.43 0.40 0.40 0.40 0.38 0.38 0.39 0.40 0.41 0.35 0.28 0.28 0.33 0.35 0.34 0.33 0.36"}, "peaks_in_eV_(and_Mb)": {"r²SCAN, whole hole": "534.7 (1.04), 537.0 (0.99), 543.7 (0.42)", "r²SCAN, half a hole": "534.8 (1.07), 537.0 (1.28), 543.4 (0.53)", "LAK, whole hole": "534.5 (0.99), 536.9 (0.93), 543.9 (0.41)"}, "edge_eV": {"r²SCAN, whole hole": 532.2, "r²SCAN, half a hole": 532.11, "LAK, whole hole": 532.12}, "mean_energy_eV": {"r²SCAN, whole hole": 538.38, "r²SCAN, half a hole": 538.64, "LAK, whole hole": 538.36}}, "change_from_the_perfect_film_eV": {"edge": {"r²SCAN, whole hole": 0.34, "r²SCAN, half a hole": 0.4, "LAK, whole hole": 0.25}, "mean energy": {"r²SCAN, whole hole": -0.19, "r²SCAN, half a hole": -0.17, "LAK, whole hole": -0.23}}, "run_times": ["r²SCAN ground state, with core levels and field gradients, in VASP, 2 runs (167 to 168 atoms): 634 to 721 s each on 16 vCPUs (AMD EPYC).", "r²SCAN single point with a core hole, and its absorption at that density, in VASP, 2 runs (167 to 168 atoms): 1,412 to 1,508 s each on 16 vCPUs (AMD EPYC, Intel Xeon).", "r²SCAN single point with half a core hole, and its absorption at that density, in VASP, 2 runs (167 to 168 atoms): 2,750 to 2,943 s each on 16 vCPUs (AMD EPYC).", "LAK single point with a core hole, and its absorption at that density, in VASP, 2 runs (167 to 168 atoms): 1,697 to 4,908 s each on 16 vCPUs (AMD EPYC).", "LAK ground state, with core levels and field gradients, in VASP, 2 runs (167 to 168 atoms): 720 to 786 s each on 16 vCPUs (AMD EPYC, Intel Xeon)."]}